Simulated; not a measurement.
{"formula": "Ca8Al3", "space_group": "P-1", "property": "electron–phonon coupling and superconductivity", "method": {"name": "An attempt at harmonic phonons and their coupling to the electrons by linear response in PBEsol, without spin–orbit coupling, and then at the isotropic Eliashberg equations, with an assumed μ* of 0.13, the conventional value (arXiv:cond-mat/9604124), which we take at the phonons' root mean square energy", "program": "dft", "known_error": "In our tests on 33 superconductors, which were without spin–orbit coupling, it missed the measured transition temperatures by a factor of about two on average, and 19 values of λ that are inferred from experiment by a factor of 1.4."}, "notes": ["It's in PBEsol since the DFT code's linear response in r²SCAN, as we've set it up, could have outlasted the time that we give a run."], "caution": "Some of these results are doubtful; see the notes after them.", "values": {"electron_phonon_coupling_lambda": null, "superconducting_temperature_K": null}, "structure": {"cell": {"a": 9.463, "b": 9.54, "c": 9.608, "alpha": 99.04, "beta": 100.94, "gamma": 119.75}, "sites": [["Ca", "2i", 0.033, 0.702, 0.1494], ["Ca", "2i", 0.0439, 0.7102, 0.7969], ["Ca", "2i", 0.1677, 0.122, 0.3901], ["Ca", "2i", 0.2018, 0.4974, 0.6107], ["Ca", "2i", 0.2742, 0.152, 0.8004], ["Ca", "2i", 0.3793, 0.4006, 0.149], ["Ca", "2i", 0.4206, 0.7687, 0.3937], ["Ca", "2i", 0.4622, 0.0612, 0.1707], ["Al", "1a", 0, 0, 0], ["Al", "1h", 0.5, 0.5, 0.5], ["Al", "2i", 0.1762, 0.8403, 0.5262], ["Al", "2i", 0.3267, 0.6623, 0.9998]], "relaxed_in": "r²SCAN", "starting_structure": "a calculated one from the Materials Project"}, "ground_state": {"method": "r²SCAN", "program": "dft", "energy_above_hull_meV_per_atom": 0, "magnetic_order": "ferromagnetic", "kind_of_order_is_decided_in_this_method": false}, "notes_on_the_results": {"notes": ["No value is given. The ground state has moments, which a run in PBEsol didn't keep, and this calculation is of the crystal without them.", "The run's numbers follow all the same. They may be far off.", "The DFT code relaxed the crystal again in PBEsol, where its volume is 3.7% smaller. Linear response gave its harmonic phonons and their coupling to the electrons, on a mesh that stands for a supercell 12 Å wide. The electrons' smearing of 0.4 eV, with which the phonons were calculated, can hide a weak charge-density wave. For the sums over the Fermi surface, the phonons and their coupling were interpolated onto a much denser mesh.", "Coupling: λ = 0.14, with 0.41 states per eV per atom at PBEsol's Fermi level. The phonons that couple have a logarithmic mean of 14.9 meV and a root mean square of 18.0 meV, so λ⟨ω²⟩ = 45 meV². That product goes inversely as the mass of the atoms that move, so it weighs light atoms most, and compares the strength of scattering only between crystals of like masses. The highest phonon is 28.5 meV.", "Phonons under 16.7 meV give half of λ. By wavevector, the 46% of the zone that couples most strongly gives half. The three lowest of the 66 branches give 11%. By the atoms that move, Ca gives 0.10 and Al gives 0.04.", "Transition: the isotropic Eliashberg equations give none down to 0.1 K with an assumed repulsion of μ* = 0.13, or even 0.10.", "The coupling makes the electrons 1 + λ = 1.14 times as heavy, and with that their heat capacity over the temperature is γ = 12.15 mJ/(mol K²) per formula unit. The bands alone give a plasma energy of E = 2.0 eV and a Fermi speed of v = 0.34 × 10⁶ m/s, in the mean over directions. With no isotropic transition, no gap, penetration depth or coherence length is given.", "With an eighth of the points on the mesh for the Fermi surface, λ comes out within 1%. The full mesh's density of states is within 3% of the converged one. The phonons' own mesh wasn't refined. At q = (0, 0, 0.5), q = (0, 0.5, 0), q = (0, 0.5, −0.5), q = (0.5, 0, 0), q = (0.5, −0.5, 0) and q = (−0.5, 0.5, 0.5) in the reciprocal axes of the cell that is given, where a distortion would double the primitive cell, the phonons are merely interpolated, so an instability there could be missed.", "The remaining notes are on the crystal's structure and ground state.", "The magnetic order is undecided, since a rougher run with opposed spins, which are slight within the atomic spheres, ended near or below parallel spins and wasn't followed up. DFT often gives a metal weak moments that the real one lacks, so this one's may not be real."]}, "run_times": {"this_property": ["PBEsol single point (22 atoms, 3×3×3 k-mesh): 18 s on 4 vCPUs (AMD EPYC).", "PBEsol single point (22 atoms, 180 k-points): 25 s on 16 vCPUs (AMD EPYC).", "PBEsol relaxation (22 atoms, 4×4×4 k-mesh, 4 steps): 26 s on 16 vCPUs (AMD EPYC).", "PBEsol DFPT electron–phonon coupling with its ground state, Boltzmann resistivity and Eliashberg equations (22 atoms, 108 k-points, 4-point q-mesh, 2,048-point fine k- and q-mesh): 97 min on 60 vCPUs (AMD EPYC).", "Together these used 98 vCPU-hours."]}}